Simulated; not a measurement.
{"material": "amorphous TiZnO₃ on 4H-SiC", "family": "amorphous insulators on GaN and silicon carbide", "design": {"channel": "4H-SiC", "host": "Ti", "guest": "Zn", "share": 0.5, "nitrogen": 0}, "what": "one cell of amorphous TiZnO₃", "formula": "Ti23Zn23O69", "method": "Quenched from the melt with the learned potential PET-MAD, which also gave the vibrations, and relaxed with its cell in r²SCAN (our DFT code). The gap with vibrations is from one snapshot, so its difference from the gap at rest is noisy. A gap is at Γ. It passes over one filled level for every 20 anions, and up to as many empty ones that are spread over fewer than ten atoms. The optical permittivity is from r²SCAN in VASP.", "check_against_measurements": {"summary": "Barriers for holes were compared with 18 photoemission values from three groups, mostly of simple oxides on GaN. A change of insulator within one group's values was 0.63 eV off, against 1.03 eV for predicting no change, but among the metal oxides alone it was hardly better than predicting no change. Barriers for electrons failed the same check (1.6 eV off, no better than no change), and oxynitrides, the interface's own dipole and the other properties are unchecked.", "properties": {"barrier for holes": {"bar": "missed, with an error in a change of 0.63 eV, where 0.5 was allowed and predicting no change gives 1.03", "least_change_taken_as_resolved": "0.65 eV"}}, "failed": {"barrier for electrons": "an error in a change of 1.63 eV, against a bar of 0.50 and 1.60 for predicting no change"}}, "known_limit": "Against 12 measured cases on GaN and SiC, ten of this method's conduction edges were within about 0.8 eV, as often high as low. MgO's was about 3 eV too low, and that of an oxide of Al and Ti 1.5 eV too high. So a change in the barrier for electrons between insulators was no better than predicting none.", "caveats": ["By our own rule, a cell is partly crystallised if its cations' strongest Bragg peak is over half a perfect crystal's. Glassy ones have 0.15 to 0.4 of it, and some lie between.", "The hybrid's gaps of these glasses can miss those of real films by about 2 eV either way. Silica's is 9.9 eV against a measured 8.9 (Afanas'ev and Stesmans, 2000), and MgO's barriers on GaN are 2.3 eV for holes and 0.1 for electrons, against a measured 1.2 and 2.8 (Supardan and colleagues, 2019)."], "quench_ps": 15.0, "partly_crystallised": false, "density_g_cm3": 4.1, "optical_permittivity_zz": 4.1, "gap_ev": {"r2scan": 3.425, "hse06": 4.691, "dielectric_dependent_pbe0": 5.398, "dielectric_dependent_pbe0_with_vibrations": 5.263}, "cations": {"Ti": {"anions_around": 5.261, "median_bond_angstrom": 1.921}, "Zn": {"anions_around": 4.043, "median_bond_angstrom": 1.969}}, "largest_force_left_ev_angstrom": 0.032, "structure_from_learned_potential": {"lattice_angstrom": [[11.364, 0.0, 0.0], [0.0, 11.364, 0.0], [0.0, 0.0, 11.364]], "sites_fractional": [["O", 0.5634, 0.344, 0.7408], ["O", 0.9438, 0.6574, 0.4634], ["O", 0.3868, 0.2259, 0.9158], ["O", 0.546, 0.5746, 0.6179], ["Ti", 0.199, 0.9013, 0.2058], ["Ti", 0.8709, 0.7318, 0.5869], ["Ti", 0.6399, 0.448, 0.3973], ["Ti", 0.2582, 0.0309, 0.9174], ["O", 0.5948, 0.3585, 0.2662], ["Zn", 0.5824, 0.185, 0.7886], ["O", 0.4652, 0.4708, 0.415], ["Zn", 0.0623, 0.1956, 0.8832], ["Zn", 0.3368, 0.3752, 0.974], ["O", 0.6487, 0.8428, 0.2893], ["Ti", 0.4036, 0.8509, 0.0416], ["Zn", 0.2871, 0.707, 0.3507], ["Ti", 0.2479, 0.5817, 0.7405], ["O", 0.6724, 0.6206, 0.3974], ["O", 0.7555, 0.2117, 0.7729], ["Ti", 0.6625, 0.9377, 0.1607], ["O", 0.3479, 0.4624, 0.6314], ["Ti", 0.9309, 0.3351, 0.3128], ["O", 0.4272, 0.455, 0.0994], ["Ti", 0.065, 0.4595, 0.0443], ["O", 0.2265, 0.5719, 0.4569], ["O", 0.029, 0.447, 0.2107], ["Ti", 0.1702, 0.4711, 0.3253], ["Zn", 0.5942, 0.6564, 0.9893], ["O", 0.5783, 0.5649, 0.8468], ["O", 0.8113, 0.4394, 0.3341], ["O", 0.8001, 0.0322, 0.5936], ["O", 0.1214, 0.0448, 0.5266], ["O", 0.4369, 0.6952, 0.0282], ["Ti", 0.9964, 0.2967, 0.5744], ["O", 0.1941, 0.7135, 0.8229], ["O", 0.9359, 0.0802, 0.8982], ["O", 0.3834, 0.8878, 0.2174], ["O", 0.1404, 0.9277, 0.9207], ["O", 0.3378, 0.6856, 0.6527], ["Zn", 0.9564, 0.9834, 0.5363], ["Zn", 0.9706, 0.4682, 0.7998], ["Zn", 0.6463, 0.672, 0.7292], ["O", 0.1565, 0.8115, 0.3258], ["Zn", 0.8584, 0.7956, 0.8266], ["O", 0.9776, 0.1677, 0.6803], ["O", 0.3333, 0.9726, 0.629], ["O", 0.0681, 0.2127, 0.2501], ["O", 0.702, 0.5655, 0.0982], ["Zn", 0.9733, 0.8289, 0.2777], ["O", 0.9, 0.3985, 0.6602], ["Zn", 0.5977, 0.4354, 0.0954], ["Ti", 0.4071, 0.0538, 0.2421], ["Zn", 0.6756, 0.2264, 0.192], ["O", 0.3713, 0.0278, 0.0516], ["O", 0.9513, 0.9749, 0.3633], ["O", 0.5715, 0.0719, 0.6569], ["O", 0.4465, 0.0767, 0.388], ["O", 0.239, 0.7992, 0.0775], ["Zn", 0.3184, 0.5893, 0.0851], ["Ti", 0.4512, 0.0446, 0.5498], ["O", 0.8099, 0.9751, 0.1225], ["Zn", 0.9013, 0.0734, 0.2337], ["O", 0.3612, 0.1852, 0.5726], ["Ti", 0.2036, 0.2117, 0.1576], ["O", 0.8896, 0.7036, 0.2003], ["O", 0.8197, 0.6571, 0.7215], ["O", 0.7321, 0.8008, 0.538], ["O", 0.3414, 0.4961, 0.8485], ["Zn", 0.3052, 0.3389, 0.5166], ["O", 0.8383, 0.228, 0.2238], ["O", 0.1662, 0.1339, 0.0245], ["O", 0.575, 0.8727, 0.0434], ["Zn", 0.6208, 0.9153, 0.8815], ["Ti", 0.486, 0.4765, 0.75], ["O", 0.3798, 0.2108, 0.1748], ["O", 0.2508, 0.5795, 0.2384], ["Ti", 0.4129, 0.578, 0.5239], ["O", 0.5719, 0.0741, 0.9136], ["O", 0.6705, 0.3592, 0.5141], ["O", 0.2013, 0.3593, 0.0881], ["O", 0.0442, 0.4187, 0.4362], ["Ti", 0.1307, 0.7597, 0.9543], ["Ti", 0.834, 0.6478, 0.052], ["Zn", 0.3932, 0.8328, 0.7221], ["Ti", 0.2172, 0.1207, 0.6286], ["Ti", 0.673, 0.9404, 0.6299], ["Ti", 0.4879, 0.1628, 0.0172], ["O", 0.159, 0.2769, 0.5937], ["O", 0.2679, 0.3463, 0.3436], ["O", 0.2351, 0.0571, 0.2607], ["Zn", 0.0946, 0.0934, 0.3703], ["Ti", 0.8534, 0.0928, 0.7565], ["O", 0.5526, 0.9099, 0.5109], ["O", 0.9225, 0.5334, 0.9777], ["Zn", 0.7356, 0.3419, 0.6638], ["O", 0.7669, 0.9397, 0.7881], ["O", 0.968, 0.7783, 0.9591], ["O", 0.4443, 0.7142, 0.4225], ["O", 0.0991, 0.5367, 0.6974], ["O", 0.051, 0.9369, 0.1525], ["Ti", 0.6012, 0.7695, 0.4204], ["Zn", 0.4174, 0.373, 0.2539], ["O", 0.5766, 0.075, 0.1822], ["O", 0.1504, 0.5904, 0.0149], ["O", 0.0506, 0.3613, 0.91], ["Zn", 0.9647, 0.9569, 0.0067], ["O", 0.3667, 0.8967, 0.8836], ["O", 0.7446, 0.7391, 0.9521], ["Zn", 0.0692, 0.5642, 0.5331], ["Zn", 0.8388, 0.6074, 0.3312], ["O", 0.2005, 0.1182, 0.7897], ["O", 0.9292, 0.2311, 0.4464], ["O", 0.6028, 0.2753, 0.0421], ["O", 0.9602, 0.8445, 0.6417], ["O", 0.5723, 0.8281, 0.7389]]}, "structure_after_r2scan": {"lattice_angstrom": [[11.218, -0.236, -0.151], [-0.236, 11.528, 0.109], [-0.151, 0.109, 11.622]], "sites_fractional": [["O", 0.5721, 0.346, 0.7395], ["O", 0.9363, 0.651, 0.4826], ["O", 0.3812, 0.2372, 0.918], ["O", 0.5518, 0.5768, 0.6292], ["Ti", 0.2016, 0.8839, 0.2018], ["Ti", 0.8725, 0.7361, 0.5966], ["Ti", 0.6306, 0.4529, 0.3992], ["Ti", 0.2587, 0.0187, 0.9061], ["O", 0.5819, 0.3643, 0.2709], ["Zn", 0.5869, 0.1863, 0.7785], ["O", 0.4631, 0.4694, 0.4344], ["Zn", 0.0713, 0.2011, 0.865], ["Zn", 0.3263, 0.3795, 0.9755], ["O", 0.6443, 0.8464, 0.2933], ["Ti", 0.4067, 0.8534, 0.0392], ["Zn", 0.2895, 0.6999, 0.3575], ["Ti", 0.2535, 0.5812, 0.7451], ["O", 0.6668, 0.6249, 0.4011], ["O", 0.7629, 0.2092, 0.7614], ["Ti", 0.656, 0.9446, 0.1688], ["O", 0.3524, 0.4618, 0.639], ["Ti", 0.922, 0.354, 0.3173], ["O", 0.4187, 0.4557, 0.1005], ["Ti", 0.0567, 0.4522, 0.048], ["O", 0.2318, 0.5675, 0.4611], ["O", 0.0388, 0.4355, 0.2196], ["Ti", 0.1763, 0.4666, 0.3296], ["Zn", 0.5911, 0.6585, 0.9896], ["O", 0.58, 0.5646, 0.8532], ["O", 0.8081, 0.454, 0.3374], ["O", 0.8065, 0.0303, 0.5962], ["O", 0.1226, 0.0534, 0.52], ["O", 0.4383, 0.7005, 0.0301], ["Ti", 0.0025, 0.2924, 0.5618], ["O", 0.1979, 0.7015, 0.8278], ["O", 0.9392, 0.0834, 0.8924], ["O", 0.3925, 0.8912, 0.2052], ["O", 0.136, 0.9138, 0.9119], ["O", 0.343, 0.6845, 0.6565], ["Zn", 0.9556, 0.9824, 0.5267], ["Zn", 0.9932, 0.4379, 0.7738], ["Zn", 0.6436, 0.6794, 0.7394], ["O", 0.1728, 0.8094, 0.3286], ["Zn", 0.8521, 0.7999, 0.8453], ["O", 0.9905, 0.1736, 0.6813], ["O", 0.3342, 0.9698, 0.6255], ["O", 0.0652, 0.1866, 0.2357], ["O", 0.6908, 0.5694, 0.1043], ["Zn", 0.9226, 0.8635, 0.2433], ["O", 0.9049, 0.3909, 0.641], ["Zn", 0.5904, 0.4371, 0.097], ["Ti", 0.406, 0.0538, 0.2394], ["Zn", 0.6632, 0.2365, 0.2002], ["O", 0.366, 0.0277, 0.0398], ["O", 0.9507, 0.9815, 0.3577], ["O", 0.5755, 0.0692, 0.6545], ["O", 0.4358, 0.071, 0.3856], ["O", 0.2414, 0.7901, 0.0747], ["Zn", 0.3193, 0.5916, 0.092], ["Ti", 0.4505, 0.0415, 0.5472], ["O", 0.8093, 0.9835, 0.1545], ["Zn", 0.8973, 0.1046, 0.2531], ["O", 0.3695, 0.1842, 0.5701], ["Ti", 0.1946, 0.1961, 0.1426], ["O", 0.8756, 0.7084, 0.2081], ["O", 0.8172, 0.6732, 0.7324], ["O", 0.7321, 0.804, 0.5421], ["O", 0.3444, 0.4925, 0.8491], ["Zn", 0.3286, 0.3411, 0.5145], ["O", 0.8286, 0.2495, 0.2275], ["O", 0.1545, 0.1209, 0.009], ["O", 0.5775, 0.8885, 0.0397], ["Zn", 0.6196, 0.93, 0.8792], ["Ti", 0.4911, 0.4734, 0.7546], ["O", 0.3729, 0.205, 0.1689], ["O", 0.2562, 0.5763, 0.2435], ["Ti", 0.4152, 0.5795, 0.5354], ["O", 0.564, 0.0848, 0.9056], ["O", 0.6682, 0.3611, 0.5097], ["O", 0.1926, 0.3442, 0.0843], ["O", 0.0451, 0.4201, 0.4373], ["Ti", 0.1289, 0.7452, 0.9542], ["Ti", 0.8307, 0.6464, 0.0649], ["Zn", 0.3902, 0.8349, 0.7214], ["Ti", 0.2194, 0.1284, 0.6232], ["Ti", 0.6719, 0.9388, 0.6307], ["Ti", 0.4824, 0.1674, 0.0098], ["O", 0.1702, 0.2795, 0.585], ["O", 0.271, 0.3447, 0.3462], ["O", 0.2333, 0.0424, 0.246], ["Zn", 0.1112, 0.0722, 0.3589], ["Ti", 0.8595, 0.0932, 0.7501], ["O", 0.5531, 0.9123, 0.5104], ["O", 0.9128, 0.5163, 0.027], ["Zn", 0.7368, 0.3398, 0.6558], ["O", 0.7695, 0.9418, 0.7896], ["O", 0.9688, 0.7411, 0.9576], ["O", 0.4468, 0.7125, 0.4314], ["O", 0.1071, 0.5319, 0.6892], ["O", 0.0517, 0.9119, 0.1407], ["Ti", 0.6034, 0.7725, 0.4252], ["Zn", 0.4062, 0.3627, 0.244], ["O", 0.5746, 0.0802, 0.1858], ["O", 0.1503, 0.5797, 0.0191], ["O", 0.0452, 0.3617, 0.9069], ["Zn", 0.0092, 0.9914, 0.0052], ["O", 0.3668, 0.8962, 0.8784], ["O", 0.743, 0.7442, 0.9669], ["Zn", 0.0714, 0.5651, 0.5289], ["Zn", 0.835, 0.6215, 0.3457], ["O", 0.208, 0.1132, 0.7829], ["O", 0.9256, 0.2326, 0.4388], ["O", 0.5968, 0.2804, 0.0486], ["O", 0.9696, 0.8512, 0.6328], ["O", 0.5717, 0.833, 0.741]]}, "run_times": ["r²SCAN and HSE06 on the channel's crystal in our DFT code (8 atoms): 8 s on 16 vCPUs (Intel Xeon).", "melt, quench and vibrations of the glass with PET-MAD, 6 runs (115 atoms): 2,276 to 3,147 s each on 4 vCPUs (AMD EPYC).", "r²SCAN relaxation of the glass in our DFT code, 6 runs (115 atoms): 285 to 706 s each on 16 vCPUs (AMD EPYC, Intel Xeon).", "levels of the glass in our DFT code, once with HSE06 and twice with dielectric-dependent PBE0, 6 runs (115 atoms): 351 to 687 s each on 16 vCPUs (AMD EPYC, Intel Xeon).", "melt and quench of the insulator on the channel with PET-MAD, 10 runs (290 atoms): 1,409 to 2,387 s each on 16 vCPUs (AMD EPYC).", "r²SCAN relaxation of the stack in our DFT code, 10 runs (386 atoms): 300 to 532 s each on 16 vCPUs (AMD EPYC, Intel Xeon)."]}